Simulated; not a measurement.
{"material": "amorphous Zn₃₉Sn₃₄Ga₂₇ oxide", "family": "amorphous oxide semiconductors", "design": {"base": "Zn", "second": "Ga", "second_percent": 27, "third": "Sn", "third_percent": 34, "fourth": null, "fourth_percent": 0}, "nominal_atomic_percent": {"Ga": 10.91, "O": 59.6, "Sn": 13.74, "Zn": 15.76}, "method": "One cell of this glass, which learned potentials quenched from the melt and DFT then relaxed. One cell's values scatter about the glass's. Springs kept the hot anions from pairing. So fast a quench leaves more disorder than a real glass has, and the composition may really crystallise or unmix. VASP then calculated the cells in r²SCAN+rVV10 at one k-point, without spin. A cell counts as relaxed if no force is over 0.15 eV/Å. A learned potential proposes how the ions follow a strain or a field, and directions in which it slides are pinned. That can leave one cell's modulus a fifth too high. The moduli are Voigt's averages, an upper bound. Neighbours are counted within 1.32 times the cation's usual distance to its three nearest anions, and their means are over the cations. The mean bond length averages each kind of bond's median. The formation energy is from the elements' crystals and molecules, whose runs had their own cutoff and k-meshes, with no correction. The electrons' responses are plain r²SCAN's. The spectrum is of independent electrons on a finer mesh, with the empty bands raised by HSE06's shift. Tauc's line is fitted where α is 30,000 to 200,000 per cm, and no gap is given where it ends well below the cells' lowest transitions. The index is at 633 nm, from ε∞ in a finite field, with that spectrum's dispersion.", "check_against_measurements": {"summary": "Against measurements on dense films and bulk glasses of oxides and oxynitrides, this method's mean error, and its root-mean-square error in a change, were: density 1% low and 5% (45 cases); Young's modulus 18% low and 21% (29 cases); index 1% high and 3% (34 cases); dielectric constant κ 3% low and 37% (76 cases); Tauc gap 13% low and 23% (31 cases, and 1 with no value). Over amorphous materials of all sorts, they were 1% high and 2% for 50 bond lengths, and 1% high and 13% for 53 coordination numbers. No formation energy or thermal conductivity was compared.", "properties": {"density": {"bar": "met", "least_change_taken_as_resolved": "12%"}, "Young's modulus": {"bar": "missed, with an error in a change of 21% (23% among films), against a bar of 11% and 64% for predicting no change", "least_change_taken_as_resolved": "26%"}, "refractive index": {"bar": "missed, with an error in a change of 4.1% among films, against a bar of 3.5% and 19% for predicting no change", "least_change_taken_as_resolved": "7%"}, "dielectric constant κ": {"bar": "missed, with an error in a change of 37% (45% among films), against a bar of 15% and 90% for predicting no change", "least_change_taken_as_resolved": "57%"}, "mean bond length": {"bar": "missed, with an error in a change of 2.7% among films, against a bar of 2% and 22% for predicting no change", "least_change_taken_as_resolved": "4%"}, "mean coordination number": {"bar": "missed, with an error in a change of 13% (15% among films), against a bar of 10% and 69% for predicting no change", "least_change_taken_as_resolved": "17%"}}}, "atoms_in_the_cell": {"Ga": 12, "O": 62, "Sn": 14, "Zn": 16}, "density_g_per_cm3": 6.014, "youngs_modulus_gpa": 112.542, "mean_coordination": 5.024, "mean_bond_length_angstrom": 2.0, "formation_energy_ev_per_atom": -1.771, "bulk_modulus_gpa": 123.689, "shear_modulus_gpa": 41.733, "failures": [], "structure_from_the_learned_potential": {"cubic_cell_side_angstrom": 10.805, "positions_angstrom": {"Ga": [[10.516, 3.621, 8.736], [0.842, 5.812, 0.053], [10.371, 6.69, 2.588], [6.022, 5.773, 4.096], [9.832, 7.027, 8.063], [7.887, 10.188, 10.777], [0.418, 9.364, 7.095], [2.635, 4.454, 7.692], [10.719, 8.601, 10.294], [3.309, 9.682, 6.166], [4.216, 8.087, 2.606], [5.513, 3.644, 8.515]], "O": [[6.444, 10.057, 1.303], [7.934, 6.691, 8.445], [2.735, 2.853, 6.734], [4.368, 7.817, 0.823], [9.618, 5.889, 6.588], [4.693, 7.364, 9.028], [8.541, 6.685, 1.927], [5.009, 10.617, 6.113], [6.153, 5.305, 10.412], [0.815, 4.668, 7.691], [8.172, 1.201, 0.796], [9.359, 9.721, 9.607], [10.003, 6.626, 9.993], [6.455, 4.271, 3.041], [8.66, 4.049, 8.661], [4.306, 10.535, 10.425], [4.245, 5.291, 4.186], [6.762, 10.124, 9.229], [2.38, 2.849, 3.035], [9.527, 8.557, 6.905], [1.027, 0.166, 7.996], [8.996, 9.686, 1.559], [4.836, 9.75, 3.304], [1.476, 5.212, 4.578], [3.742, 4.601, 1.15], [5.899, 7.327, 3.088], [7.694, 9.089, 4.09], [4.737, 2.156, 1.398], [2.806, 10.677, 1.988], [2.569, 7.687, 3.251], [3.175, 9.461, 8.034], [2.984, 6.127, 6.928], [9.949, 2.058, 9.86], [2.29, 1.795, 10.082], [5.025, 2.275, 4.156], [10.213, 7.718, 4.072], [0.645, 8.072, 8.503], [2.597, 0.524, 5.301], [8.565, 4.445, 0.599], [5.359, 2.22, 7.372], [10.614, 2.355, 1.964], [0.674, 4.09, 10.259], [3.849, 4.247, 9.15], [0.159, 2.704, 4.933], [2.359, 6.453, 10.057], [9.755, 4.873, 3.632], [10.4, 2.264, 7.348], [5.991, 5.021, 7.394], [8.372, 1.33, 3.917], [4.23, 8.105, 5.477], [6.386, 2.467, 9.676], [8.244, 0.585, 7.312], [0.731, 5.397, 1.851], [0.368, 7.813, 1.156], [0.397, 10.643, 2.986], [1.635, 8.72, 5.806], [10.612, 0.072, 5.738], [7.965, 3.21, 5.786], [7.27, 8.058, 0.128], [7.37, 6.048, 5.249], [1.182, 9.912, 10.66], [6.8, 8.376, 6.582]], "Sn": [[1.244, 1.587, 6.361], [8.154, 2.825, 10.389], [7.469, 8.417, 2.184], [5.909, 9.238, 5.003], [4.288, 3.608, 2.841], [0.63, 3.853, 3.191], [4.286, 6.054, 10.597], [2.54, 10.709, 9.496], [4.706, 0.183, 1.577], [7.953, 6.211, 10.47], [9.471, 0.701, 2.34], [9.159, 1.577, 5.796], [7.901, 4.904, 6.903], [2.806, 6.652, 4.975]], "Zn": [[2.7, 7.507, 8.385], [9.874, 0.586, 8.623], [7.948, 9.416, 7.775], [5.949, 7.019, 7.654], [3.637, 2.975, 10.757], [8.662, 7.61, 5.274], [0.732, 2.329, 0.279], [1.506, 9.279, 1.746], [2.074, 0.932, 3.383], [6.881, 2.681, 4.229], [0.153, 4.758, 5.842], [4.314, 1.751, 5.861], [8.262, 4.719, 2.495], [5.383, 8.88, 10.102], [0.323, 9.331, 4.384], [6.313, 0.852, 8.179]]}}, "structure_relaxed_by_dft": {"cubic_cell_side_angstrom": 10.78, "positions_angstrom": {"Ga": [[10.483, 3.62, 8.725], [0.836, 5.819, 0.074], [10.353, 6.645, 2.61], [5.993, 5.772, 4.087], [9.823, 6.991, 8.038], [7.862, 10.168, 10.741], [0.429, 9.334, 7.078], [2.618, 4.461, 7.677], [10.684, 8.575, 10.276], [3.331, 9.666, 6.157], [4.209, 8.103, 2.606], [5.499, 3.653, 8.512]], "O": [[6.436, 10.019, 1.303], [7.905, 6.673, 8.408], [2.718, 2.846, 6.736], [4.363, 7.804, 0.822], [9.587, 5.87, 6.555], [4.683, 7.346, 9.008], [8.527, 6.66, 1.947], [5.042, 10.602, 6.116], [6.125, 5.264, 10.354], [0.796, 4.684, 7.678], [8.141, 1.199, 0.808], [9.334, 9.693, 9.567], [9.966, 6.596, 9.963], [6.42, 4.261, 3.027], [8.619, 4.05, 8.648], [4.307, 10.529, 10.398], [4.209, 5.305, 4.16], [6.74, 10.097, 9.195], [2.382, 2.828, 3.023], [9.513, 8.533, 6.888], [1.027, 0.164, 7.986], [9.001, 9.649, 1.531], [4.84, 9.765, 3.314], [1.469, 5.202, 4.573], [3.721, 4.609, 1.152], [5.893, 7.338, 3.09], [7.711, 9.084, 4.068], [4.739, 2.17, 1.386], [2.821, 10.628, 1.976], [2.541, 7.717, 3.232], [3.182, 9.455, 8.023], [2.979, 6.133, 6.91], [9.912, 2.049, 9.842], [2.269, 1.799, 10.046], [5.001, 2.258, 4.135], [10.218, 7.69, 4.085], [0.656, 8.045, 8.488], [2.602, 0.517, 5.297], [8.532, 4.435, 0.606], [5.345, 2.241, 7.343], [10.571, 2.346, 1.967], [0.674, 4.088, 10.245], [3.828, 4.255, 9.138], [0.162, 2.685, 4.925], [2.351, 6.451, 10.032], [9.73, 4.843, 3.649], [10.366, 2.265, 7.331], [5.95, 5.017, 7.35], [8.342, 1.316, 3.906], [4.24, 8.087, 5.446], [6.357, 2.438, 9.655], [8.211, 0.572, 7.278], [0.756, 5.362, 1.869], [0.374, 7.749, 1.146], [0.407, 10.617, 2.972], [1.652, 8.681, 5.79], [10.594, 0.066, 5.724], [7.944, 3.201, 5.773], [7.249, 8.016, 0.123], [7.36, 6.029, 5.219], [1.181, 9.881, 10.654], [6.801, 8.342, 6.549]], "Sn": [[1.243, 1.577, 6.357], [8.117, 2.815, 10.372], [7.474, 8.391, 2.171], [5.924, 9.221, 4.984], [4.276, 3.612, 2.83], [0.633, 3.824, 3.19], [4.266, 6.041, 10.57], [2.534, 10.686, 9.492], [4.717, 0.203, 1.576], [7.924, 6.179, 10.421], [9.448, 0.684, 2.334], [9.135, 1.57, 5.779], [7.866, 4.898, 6.88], [2.77, 6.664, 4.961]], "Zn": [[2.699, 7.503, 8.367], [9.848, 0.584, 8.599], [7.932, 9.373, 7.765], [5.911, 7.007, 7.611], [3.611, 2.975, 10.73], [8.652, 7.587, 5.264], [0.72, 2.325, 0.286], [1.526, 9.208, 1.758], [2.088, 0.912, 3.368], [6.855, 2.674, 4.226], [0.129, 4.714, 5.819], [4.299, 1.761, 5.846], [8.237, 4.707, 2.506], [5.365, 8.865, 10.068], [0.324, 9.317, 4.376], [6.284, 0.842, 8.127]]}}, "run_times": ["melt and quench on the learned potential PET-MAD-S 1.6 (with VASP's single points, to correct its pressure), 6 runs (99 to 104 atoms): 2,149 to 5,203 s each on 16 vCPUs (AMD EPYC, Intel Xeon).", "r²SCAN+rVV10 relaxation in VASP, 6 runs (99 to 104 atoms): 508 to 12,950 s each on 16 vCPUs (AMD EPYC, Intel Xeon).", "r²SCAN response to a field in VASP, 4 runs (99 to 104 atoms): 2,084 to 4,797 s each on 16 vCPUs (AMD EPYC).", "r²SCAN+rVV10 force constants in VASP, 4 runs (99 to 104 atoms): 1,933 to 2,457 s each on 16 vCPUs (AMD EPYC).", "r²SCAN+rVV10 elastic constants in VASP, 5 runs (99 to 104 atoms): 1,930 to 3,833 s each on 16 vCPUs (AMD EPYC, Intel Xeon).", "HSE06 levels in VASP, 4 runs (99 to 104 atoms): 275 to 485 s each on 16 vCPUs (AMD EPYC, Intel Xeon).", "r²SCAN optical spectrum in VASP, 4 runs (99 to 104 atoms): 1,253 to 2,471 s each on 16 vCPUs (AMD EPYC, Intel Xeon).", "r²SCAN+rVV10 elastic constants in VASP, with no result: 3,020 s on 16 vCPUs (AMD EPYC)."]}